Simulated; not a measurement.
{"formula": "Nb2Mo4Ge3C3", "space_group": "C2/c", "property": "orbital make-up of the electronic states", "method": {"name": "r²SCAN, with Löwdin's projections of the states", "program": "our DFT code", "known_error": "In our tests on 61 crystals, our DFT code and VASP agreed within 0.05 eV on a centre and 1 point on a share nine times in ten, but another choice of orbitals often changes a share by 10 to 60% of itself, and typically moves a centre by 0.1 eV, or by 0.3 for an early metal's d and 0.7 for a metal's p."}, "notes": ["Our DFT code projects the states on free atoms' orbitals, made orthogonal by Löwdin's method, and our own script averages over energy, so counts and shares are approximate.", "A shell's centre is the mean energy of the middle 80% of its filled states, over all its element's atoms, and its marks are the means around their 10% and 90% points. Its count includes its share of the bonds, so a formally empty shell has one too.", "Energies are from the Fermi level, and states are counted down to −17 eV. A shell may have gaps between its marks, so its centre is a mean and needn't be a level. Weight in a distant band can pull a mark far out, and the centre too.", "Densities of states are of both spins, and are converged to about 5%, except beside narrow peaks and in dips. Those at the Fermi level are averaged over about 0.1 eV, so beside a steep edge they take in its tail.", "The rest of the states lies in shells that aren't named, such as most elements' outer s, or in no orbital, as between the atoms. Most metals' empty p shells aren't projected on, so their neighbours' counts and shares take in part of that weight."], "values": {"filled_shells": {"Nb 4d": {"electrons_per_atom": 4.1, "centre_eV": -3.67, "lower_mark_eV": null, "upper_mark_eV": -0.7}, "Mo 4d": {"electrons_per_atom": 5.2, "centre_eV": -3.53, "lower_mark_eV": -8.0, "upper_mark_eV": -0.6}, "Ge 4s": {"electrons_per_atom": 1.4, "centre_eV": -9.21, "lower_mark_eV": -11.1, "upper_mark_eV": -5.0}, "Ge 4p": {"electrons_per_atom": 2.7, "centre_eV": -3.66, "lower_mark_eV": -7.4, "upper_mark_eV": -1.1}, "C 2p": {"electrons_per_atom": 3.1, "centre_eV": -5.29, "lower_mark_eV": -6.6, "upper_mark_eV": -3.2}}, "states_at_the_fermi_level_per_eV_per_atom": 0.59, "mean_states_per_eV_per_atom_in_ranges_from_the_fermi_level": {"−1.5 to 0 eV": 0.47, "−0.3 to 0 eV": 0.58, "0 to 0.3 eV": 0.54, "0 to 1.5 eV": 0.57}, "shares_at_the_fermi_level_percent": {"Mo 4d": 62, "Nb 4d": 18, "Ge 4p": 11, "C 2p": 5, "Ge 4s": 1, "the rest": 3}, "states_at_the_fermi_level_per_eV_per_atom_of_its_element": {"Nb 4d": 0.64, "Mo 4d": 1.09, "Ge 4s": 0.033, "Ge 4p": 0.25, "C 2p": 0.12}}, "structure": {"cell": {"a": 9.531, "b": 5.513, "c": 12.815, "beta": 104.39}, "sites": [["Nb", "8f", 0.0521, 0.0844, 0.9017], ["Mo", "8f", 0.1129, 0.4202, 0.0876], ["Mo", "8f", 0.2193, 0.415, 0.4127], ["Ge", "4e", 0, 0.5618, 0.25], ["Ge", "8f", 0.1773, 0.0945, 0.2492], ["C", "4c", 0.25, 0.25, 0], ["C", "8f", 0.0809, 0.2438, 0.5]], "relaxed_in": "r²SCAN", "starting_structure": "a calculated one from the Open Quantum Materials Database"}, "ground_state": {"method": "r²SCAN", "program": "our DFT code", "energy_above_hull_meV_per_atom": 64, "magnetic_order": "none"}, "notes_on_the_results": {"notes": ["Part of Nb 4d lies far down, among the s bands, which pull its lower mark down to −8.8 eV, so that isn't given as a value.", "Within 1.5 eV of the Fermi level the density of states, per eV and atom and averaged over about 0.1 eV, is highest (0.75) at +1.35 eV. Within 1.5 eV of the Fermi level it is lowest (0.34) at −0.95 eV."]}, "run_times": {"this_property": ["Our DFT code, r²SCAN single point with density of states (24 atoms, 8×8×8 k-mesh, 14×14×14 k-mesh for the density of states): 8.9 min on 16 vCPUs (Intel Xeon)."]}}